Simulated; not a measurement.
{"formula": "SrMg2Si", "space_group": "P4/nmm", "property": "orbital make-up of the electronic states", "method": {"name": "r²SCAN, with Löwdin's projections of the states", "program": "our DFT code", "known_error": "In our tests on 61 crystals, our DFT code and VASP agreed within 0.05 eV on a centre and 1 point on a share nine times in ten, but another choice of orbitals often changes a share by 10 to 60% of itself, and typically moves a centre by 0.1 eV, or by 0.3 for an early metal's d and 0.7 for a metal's p."}, "notes": ["Our DFT code projects the states on free atoms' orbitals, made orthogonal by Löwdin's method, and our own script averages over energy, so counts and shares are approximate.", "A shell's centre is the mean energy of the middle 80% of its filled states, over all its element's atoms, and its marks are the means around their 10% and 90% points. Its count includes its share of the bonds, so a formally empty shell has one too.", "Energies are from the Fermi level, and states are counted down to −17 eV. A shell may have gaps between its marks, so its centre is a mean and needn't be a level. Weight in a distant band can pull a mark far out, and the centre too.", "Densities of states are of both spins, and are converged to about 5%, except beside narrow peaks and in dips. Those at the Fermi level are averaged over about 0.1 eV, so beside a steep edge they take in its tail.", "The empty d shell of Sr is projected on for the shares, and not for the counts.", "The d shell of Sr is wide enough to take in part of the neighbours' states, so its weight at the Fermi level can be too high."], "caution": "Some of these results are doubtful; see the notes after them.", "values": {"filled_shells": {"Si 3p": {"electrons_per_atom": 4.4, "centre_eV": -2.28, "lower_mark_eV": -4.1, "upper_mark_eV": -1.0}}, "states_at_the_fermi_level_per_eV_per_atom": 0.14, "mean_states_per_eV_per_atom_in_ranges_from_the_fermi_level": {"−1.5 to 0 eV": 0.35, "−0.3 to 0 eV": 0.16, "0 to 0.3 eV": 0.16, "0 to 1.5 eV": 0.51}, "shares_at_the_fermi_level_percent": {"Sr 4d": 37, "Si 3p": 7, "the rest": 56}, "states_at_the_fermi_level_per_eV_per_atom_of_its_element": {"Sr 4d": 0.22, "Si 3p": 0.04}}, "structure": {"origin_choice": 2, "cell": {"a": 4.447, "c": 10.523}, "sites": [["Sr", "2c", 0.25, 0.25, 0.2513], ["Mg", "2a", 0.75, 0.25, 0], ["Mg", "2c", 0.25, 0.25, 0.5741], ["Si", "2c", 0.25, 0.25, 0.8437]], "relaxed_in": "r²SCAN", "starting_structure": "a calculated one from the Alexandria database"}, "ground_state": {"method": "r²SCAN", "program": "our DFT code", "energy_above_hull_meV_per_atom": 72, "magnetic_order": "none"}, "notes_on_the_results": {"notes": ["Within 1.5 eV of the Fermi level the density of states, per eV and atom and averaged over about 0.1 eV, is highest (0.84) at +0.75 eV. Within 1.5 eV of the Fermi level it is lowest (0.14) at the Fermi level.", "The rest of the states lies in shells that aren't named, such as most elements' outer s, or in no orbital, as between the atoms. At the Fermi level it is so large that the named shells are a poor description. Most metals' empty p shells aren't projected on, so their neighbours' counts and shares take in part of that weight."]}, "run_times": {"this_property": ["Our DFT code, r²SCAN single point with density of states, 2 runs (8 atoms, 256 k-points, 1,575-point k-mesh for the density of states): 11 to 13 s each on 16 vCPUs (AMD EPYC).", "Of these, the runs added for the analysis of the shells (methods run: r²SCAN) used 3.5 vCPU-minutes.", "Of these, the runs added for the analysis of the Fermi level (methods run: r²SCAN) used 2.9 vCPU-minutes.", "A calculation may also rest on runs that weren't added for it."]}}